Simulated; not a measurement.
{"step": "CH2C* + O* → CHC* + OH*", "face": "W(110)", "about": "Part of a network of reactions for the thermal atomic layer deposition of W on itself. The slab was cut from the crystal at rev-vdW-DF2's lattice (a = 3.172 Å), and is 6.7 Å thick, with its lowest 50% of atoms held. In rev-vdW-DF2's tests of this slab with Cl, CO and an adatom, a finer k-mesh than the energies' moved an energy of adsorption by up to 0.04 eV (2.1%), a wider cell (where the site was the same) by 0.010 eV (0.5%), and more held layers by 0.02 eV (0.8%), where the percentages are of those energies' mean size.", "method": "Plane-wave PAW DFT in our DFT code. rev-vdW-DF2 made the structures and vibrations, from starts that learned potentials proposed, and r²SCAN+rVV10, optB88-vdW and RPBE are single points on those structures. optB88-vdW is close kin to rev-vdW-DF2, so their agreement shows little, and RPBE has no dispersion, so it binds large fragments too weakly. A star marks what is adsorbed. Each fragment is alone in its cell on a clean face, where a film that grows is crowded and rough. Energies are electronic, with no zero-point energy unless they say so. The slab is W64, with its lowest 32 atoms held, in a cell of 1.14 nm² by 22.5 Å, with a dipole correction. Its k-mesh is 3×3 for structures and 3×3 for energies, which are extrapolated from a Gaussian smearing of 0.2 eV. Each energy had a search for lower electronic states. rev-vdW-DF2's also tested for a magnet, and the other methods have spin only where it found one. Wavenumbers are with the slab held still, so by the reduced mass the stretch of a bond to one of its atoms is too low, by up to about half where that atom is much the lighter. Reactants and products are each at their lowest found, and apart, from runs that aren't among those timed here. Atoms count as bonded within 1.22 times the sum of their covalent radii plus 0.1 Å, and hollows of different stacking aren't told apart.", "search": "The learned potential PET-MAD began 18 scans and 40 guesses with the bonds half made, and refined the lowest, which it also tried at 24 other places. Another learned potential climbed from 32 copies of the lowest tops. DFT tried 2 of the lowest paths, and a lower one may exist. Moves between sites and conformers are taken to be faster than the step. One calculator jumped between all these structures, which is the likely cause of any warning on its trajectory's energy.", "known_errors": ["Against 15 barriers of small molecules on Ru, Rh, Ir and NiAl, derived from measurements (three are those of functionals that match molecular beams, one of them RPBE), the mean absolute error was 0.41 eV (46% of the mean size) in rev-vdW-DF2, 0.50 (55%) in r²SCAN+rVV10, 0.35 (39%) in optB88-vdW and 0.16 (18%) in RPBE. On average rev-vdW-DF2 put the 7 from the gas 0.56 eV (77%) too low, the 5 splittings on the surface 0.29 eV (31%) too low and the 3 recombinations 0.28 eV (22%) too high. In rev-vdW-DF2, 29 differences between them of over 0.2 eV (0.87 on average) were 58% off, and 86% had the right sign. So rev-vdW-DF2 missed our pass mark (0.2 eV and 25%, with differences under 50% off and 85% right in sign). RPBE met it. Trends between faces are barely tested. No measured case had a halogen, a precursor or a large ligand, or was on Mo or a silicide.", "A random 162 steps were searched again on PET-MAD alone, about three times as hard and from another seed. In rev-vdW-DF2 its top was over 0.1 eV lower (about 14% of a typical barrier) in 24, and that much higher in 11. Only 10 of the lower ones were converged saddles that lead to the products, and those were at most 0.5 eV lower.", "As a test of the program alone, VASP made r²SCAN+rVV10 single points on the same structures for 1099 steps of smaller fragments without spin. Its barriers differed from our DFT code's by a mean 0.004 eV (0.6% of their mean size), and by at most 0.03."], "outcome": "The top is a saddle that was converged on DFT's forces, with a negative curvature along its mode. DFT relaxations from its two sides gave the structures before and after it. Those could stop at 0.05 eV/Å, so either may be a shelf and no true minimum.", "top_above_the_reactants_eV": {"r²SCAN+rVV10": 1.6, "optB88-vdW": 1.55, "RPBE": 1.54}, "reaction_energy_eV": {"rev-vdW-DF2": 0.17, "r²SCAN+rVV10": 0.09, "optB88-vdW": 0.22, "RPBE": 0.2, "range": "0.13 eV, 76% of their mean size (0.13 eV without RPBE)", "signs": "agree"}, "rates": {"about": "By transition-state theory, at kT/h over the highest in free energy of the top and the two sides, with no tunnelling, diffusion or count of equivalent paths. Where two fragments meet, a constant is per site, and is to be multiplied by both coverages. The adsorbate's atoms vibrate harmonically on a rigid slab, with imaginary modes and those under 50 cm⁻¹ raised to that, which understates the entropy of what is loosely bound.", "°C": [200, 300, 400], "forward": {"rev-vdW-DF2_zero_point_change_to_the_top_eV": -0.11, "rev-vdW-DF2_prefactor_over_the_top_at_300_°C_per_s": "6.5e+12", "log10_rate_constant_per_s": {"rev-vdW-DF2": [-2.0, 0.6, 2.5], "r²SCAN+rVV10": [-3.1, -0.3, 1.7], "optB88-vdW": [-2.5, 0.2, 2.1], "RPBE": [-2.5, 0.2, 2.1], "range": [1.1, 0.9, 0.8], "range_without_RPBE": [1.1, 0.9, 0.8]}}, "backward": {"rev-vdW-DF2_zero_point_change_to_the_top_eV": -0.14, "rev-vdW-DF2_prefactor_over_the_top_at_300_°C_per_s": "7.0e+12", "log10_rate_constant_per_s": {"rev-vdW-DF2": [0.1, 2.4, 3.9], "r²SCAN+rVV10": [-1.8, 0.8, 2.6], "optB88-vdW": [0.1, 2.3, 3.9], "RPBE": [0.0, 2.2, 3.8], "range": [1.9, 1.6, 1.3], "range_without_RPBE": [1.9, 1.6, 1.3]}}}, "in_rev-vdW-DF2": {"apart": {"CH2C*": "C to 3 W; C to 2 W", "O*": "O to 3 W", "CHC*": "C to 3 W (×2)", "OH*": "O to 3 W"}, "along_the_path": {"before": {"eV_against_the_top_on_the_structures_mesh": -1.32, "parting_C2–H4_Å": 1.1, "forming_H4–O5_Å": 2.57, "bonded": "C to 3 W; C to 1 W; O to 3 W"}, "top": {"eV_against_the_top_on_the_structures_mesh": 0.0, "parting_C2–H4_Å": 1.53, "forming_H4–O5_Å": 1.18, "bonded": "C to 3 W; C to 2 W; O to 2 W"}, "after": {"eV_against_the_top_on_the_structures_mesh": -1.15, "parting_C2–H4_Å": 3.39, "forming_H4–O5_Å": 0.98, "bonded": "C to 3 W (×2); O to 3 W"}}, "at_the_top": {"bonds_to_the_slab_Å": {"C1–W(s)": [2.05, 2.17, 2.24], "C2–W(s)": [2.26, 2.28], "O5–W(s)": [2.03, 2.08]}, "own_bonds_Å": {"C1–C2": 1.44, "C2–H3": 1.1, "H4–O5": 1.18}, "bader_charge_e": -2.09, "bader_charges_e": {"C1": -0.88, "C2": -0.58, "H3": 0.06, "H4": 0.42, "O5": -1.11}, "work_function_eV": {"clean": 5.02, "with_it": 4.94}, "d_band_centre_of_the_bonded_atoms_when_clean_eV": 0.0, "largest_move_of_a_slab_atom_Å": 0.16, "wavenumbers_cm-1": "1251i 173 297 344 404 448 481 570 604 726 993 1043 1133 1373 2979", "structure_Å": "C1 0.00 0.00 1.34; C2 0.81 -1.11 1.78; H3 0.60 -1.65 2.71; H4 2.16 -0.39 1.88; O5 2.75 0.55 1.46; W(s) -0.49 -1.64 0.01; W(s) -1.33 1.00 0.14; W(s) 1.39 1.14 0.00; W(s) 2.28 -1.68 0.12; W(s) 4.17 0.99 0.08"}}, "run_times": ["a search for a fragment's poses with the learned potential PET-MAD (68 atoms): 74 s on 16 vCPUs (AMD EPYC).", "a search for a step's saddles with the learned potential PET-MAD (69 atoms): 1,509 s on 16 vCPUs (AMD EPYC).", "rev-vdW-DF2 search for a saddle and its ends in our DFT code, with the learned potential PET-MAD choosing the steps, 2 runs (69 atoms): 731 to 2,176 s each on 16 vCPUs (AMD EPYC, Intel Xeon).", "rev-vdW-DF2 relaxation of a slab in our DFT code (64 atoms): 78 s on 16 vCPUs (Intel Xeon).", "rev-vdW-DF2 single point on a slab in our DFT code, with a search for lower electronic states, 3 runs (64 to 69 atoms): 35 to 337 s each on 16 vCPUs (AMD EPYC).", "r²SCAN+rVV10 single point on a slab in our DFT code, with a search for lower electronic states, 2 runs (64 to 69 atoms): 138 to 196 s each on 16 vCPUs (AMD EPYC, Intel Xeon).", "optB88-vdW single point on a slab in our DFT code, with a search for lower electronic states, 2 runs (64 to 69 atoms): 75 to 213 s each on 16 vCPUs (AMD EPYC, Intel Xeon).", "RPBE single point on a slab in our DFT code, with a search for lower electronic states, 2 runs (64 to 69 atoms): 36 to 180 s each on 16 vCPUs (AMD EPYC, Intel Xeon).", "searches for saddles and their ends with a learned potential, and not DFT (69 atoms): 20 s on one shared H100.", "rev-vdW-DF2 force constants of an adsorbate by finite differences in our DFT code (69 atoms): 701 s on 16 vCPUs (AMD EPYC)."]}